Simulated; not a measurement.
{"series": "Ru(CH3)Cp(CO)2* + O* → Ru(cyclo[CCHCHCHCH])(CH3)(CO)2* + OH* (Cp is cyclopentadienyl, C5H5) on Ru(0001)", "what_changes": "the layer that covers the face", "about": "These values are gathered from the members' own records, and the series may have further members that aren't given here. A pair of members is compared in the methods that have both. The methods disagree on it if two put it in opposite orders, each by more than any stated margin, and it's otherwise too close to tell if one is within that margin. Signs are counted likewise. A percentage is null where the mean size is within the margin. Agreement between methods doesn't show that they're right.", "quantities": [{"quantity": "the top above the reactants, in eV", "methods_and_checks": ["Plane-wave PAW DFT. rev-vdW-DF2 made the structures and vibrations, from starts that learned potentials proposed, and r²SCAN+rVV10, optB88-vdW and RPBE are single points on those structures. optB88-vdW is close kin to rev-vdW-DF2, so their agreement shows little. RPBE has no dispersion, so it binds large fragments too weakly, to the slab and to each other. A star marks what is adsorbed. Energies are electronic, with no zero-point energy unless they say so. PET-MAD ran with D3 dispersion. A covered cell keeps its whole layer, and no barrier to getting through that is counted. Against 15 barriers of small molecules on Ru, Rh, Ir and NiAl, derived from measurements (three are those of functionals that match molecular beams, one of them RPBE), the mean absolute error was 0.41 eV (46% of the mean size) in rev-vdW-DF2, 0.50 (55%) in r²SCAN+rVV10, 0.35 (39%) in optB88-vdW and 0.16 (18%) in RPBE. On average rev-vdW-DF2 put the 7 from the gas 0.56 eV (77%) too low, the 5 splittings on the surface 0.29 eV (31%) too low and the 3 recombinations 0.28 eV (22%) too high. In rev-vdW-DF2, 29 differences between them of over 0.2 eV (0.87 on average) were 58% off, and 86% had the right sign. So rev-vdW-DF2 missed our pass mark (0.2 eV and 25%, with differences under 50% off and 85% right in sign). RPBE met it. Trends between faces are barely tested. No measured case had a halogen, a precursor or a large ligand, or was on Mo or a silicide. That check is of clean faces. Among spectators only two values were checked, water's binding among O on Ru and CO's barrier to burning among O on Rh (with 0.44 of a layer, against the measured 0.5), and the mean absolute error was 0.18 eV (20% of the mean size) in rev-vdW-DF2, 0.33 (37%) in r²SCAN+rVV10, 0.18 (21%) in optB88-vdW and 0.27 (30%) in RPBE. These are too few for a pass."], "members": [{"member": "none", "rev-vdW-DF2": 1.2, "r²SCAN+rVV10": 1.27, "optB88-vdW": 1.29, "RPBE": 1.36}, {"member": "O*, 16 in the cell, or 10.1 a nm²", "note": "Its own record lists doubts.", "rev-vdW-DF2": 1.34, "r²SCAN+rVV10": 1.69, "optB88-vdW": 1.2, "RPBE": 0.28}], "agreement": {"margin": 0.05, "all methods but RPBE": {"on_each_member's_sign": {"agree": 2, "disagree": 0}, "on_each_pair's_order": {"agree": 0, "disagree": 1}}, "all methods": {"on_each_member's_sign": {"agree": 2, "disagree": 0}, "on_each_pair's_order": {"agree": 0, "disagree": 1}}, "r²SCAN+rVV10 against rev-vdW-DF2": {"on_each_member's_sign": {"agree": 2, "disagree": 0}, "on_each_pair's_order": {"agree": 1, "disagree": 0}, "mean_difference": 0.21, "mean_absolute_difference_as_percent_of_the_mean_size": 16.5, "mean_absolute_difference_in_changes_between_members_as_percent_of_their_mean_size": 200.0}, "optB88-vdW against rev-vdW-DF2": {"on_each_member's_sign": {"agree": 2, "disagree": 0}, "on_each_pair's_order": {"agree": 0, "disagree": 1}, "mean_difference": -0.025, "mean_absolute_difference_as_percent_of_the_mean_size": 9.1, "mean_absolute_difference_in_changes_between_members_as_percent_of_their_mean_size": 164.3}, "RPBE against rev-vdW-DF2": {"on_each_member's_sign": {"agree": 2, "disagree": 0}, "on_each_pair's_order": {"agree": 0, "disagree": 1}, "mean_difference": -0.45, "mean_absolute_difference_as_percent_of_the_mean_size": 48.0, "mean_absolute_difference_in_changes_between_members_as_percent_of_their_mean_size": 871.4}}}]}